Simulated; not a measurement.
{"formula": "C14H20N2NaO2P", "space_group": "Cc", "property": "vacancy", "of": {"defect": "P vacancy", "charge": 0}, "method": {"name": "r²SCAN+rVV10 supercell, relaxed in a fixed cell", "program": "dft", "known_error": "In 25 pure metals the vacancy's energy was 0.3 eV from the measured one on average and up to 1.1 eV off, and five vacancies other than O's in compounds with a gap were 0.2 to 1.1 eV too low; no alloy or metallic compound was checked, and of magnetic compounds only two oxides, whose O vacancies were 0.3 and 0.9 eV too high."}, "notes": ["Only the neutral defect was calculated, though in a crystal with a gap a charged one may cost less.", "The remaining notes are on the crystal's structure and ground state.", "The gap in r²SCAN+rVV10 is typically 20 to 30% too narrow, by our tests."], "values": {"formation_energy_with_its_atom_put_in_its_element_eV": null, "element_as": null, "change_of_net_moment_muB": null}, "structure": {"cell": {"a": 14.89, "b": 8.297, "c": 12.319, "beta": 95.03}, "sites": [["Na", "4a", 0.0089, 0.1687, -0.001], ["C", "4a", 0.0144, 0.3733, 0.3358], ["C", "4a", 0.0586, 0.4421, 0.5199], ["C", "4a", 0.0513, 0.297, 0.4436], ["C", "4a", 0.1833, 0.2361, 0.1635], ["C", "4a", 0.2354, 0.0766, 0.0235], ["C", "4a", 0.2291, 0.2971, 0.6991], ["C", "4a", 0.2266, 0.3535, 0.8065], ["C", "4a", 0.2668, 0.1456, 0.2086], ["C", "4a", 0.3147, 0.1156, 0.1055], ["C", "4a", 0.3012, 0.3315, 0.6395], ["C", "4a", 0.2963, 0.4447, 0.8563], ["C", "4a", 0.3724, 0.4257, 0.6873], ["C", "4a", 0.37, 0.4829, 0.7971], ["C", "4a", 0.449, -0.0045, 0.3747], ["P", "4a", 0.0098, 0.0789, 0.7311], ["O", "4a", 0.1615, 0.1743, 0.0542], ["O", "4a", 0.4923, 0.0575, 0.4754], ["N", "4a", 0.4484, 0.5297, 0.1405], ["N", "4a", 0.444, 0.4276, 0.3319], ["H", "4a", 0.0444, 0.4129, 0.6033], ["H", "4a", 0.0033, 0.2086, 0.4702], ["H", "4a", 0.0682, 0.435, 0.2973], ["H", "4a", 0.125, 0.4989, 0.5218], ["H", "4a", 0.1162, 0.2374, 0.4387], ["H", "4a", 0.1251, 0.216, 0.2098], ["H", "4a", 0.1733, 0.2251, 0.6637], ["H", "4a", 0.2164, 0.0507, 0.5282], ["H", "4a", 0.1691, 0.3236, 0.8511], ["H", "4a", 0.1964, 0.3657, 0.1586], ["H", "4a", 0.2466, 0.1061, 0.9394], ["H", "4a", 0.2484, 0.0308, 0.2443], ["H", "4a", 0.3035, 0.2867, 0.5569], ["H", "4a", 0.3066, 0.2161, 0.2699], ["H", "4a", 0.2951, 0.5142, 0.4398], ["H", "4a", 0.3489, 0.2253, 0.0816], ["H", "4a", 0.3637, 0.0177, 0.1136], ["H", "4a", 0.385, 0.062, 0.8903], ["H", "4a", 0.4356, 0.0974, 0.3198], ["H", "4a", 0.4818, 0.2131, 0.7785]], "relaxed_in": "r²SCAN+rVV10", "starting_structure": "a measured one from the Crystallography Open Database"}, "ground_state": {"method": "r²SCAN+rVV10", "program": "dft", "energy_above_hull_meV_per_atom": 213, "magnetic_order": "none"}, "notes_on_the_results": {"notes": ["Its energy isn't settled. Of the 108 atoms over 5.0 Å away, it moves 2 by more than the 0.5 Å that is allowed. The largest such move is H's 0.70 Å, so the supercell may be too small for it, or the crystal unstable. In a supercell of 160 atoms that repeats every 8.5 Å, the calculation gave 2.93 eV for the vacancy, against black P (space group Cmce; measured enthalpies usually start from red P or else from white P, which lies higher). The cell's net moment changed by 1.00 μB. A lone vacancy's energy in this crystal may be very different, so nothing here counts as a value. A learned potential (PET-OMat) gave DFT its first guess. A further starting structure for DFT had a new bond between two of the vacancy's anions. That gave no clearly lower form.", "The remaining notes are on the crystal's structure and ground state.", "Its volume ends 8% smaller than in the measured structure from which it began. The calculation leaves out thermal and zero-point expansion."]}, "run_times": {"this_property": ["Choice of a supercell: 1 s on 16 vCPUs (AMD EPYC).", "The learned potential PET-OMat, relaxations of a supercell with a vacancy (159 atoms, 1 defect position): 19 min on 16 vCPUs (AMD EPYC).", "r²SCAN+rVV10 relaxation in a fixed cell, 7 runs (4 k-points): from 47 s (159 atoms, 13 steps) to 1.7 min (159 atoms, 25 steps) on 16 vCPUs, summing to 8.3 min.", "r²SCAN+rVV10 single point, 10 runs: from 9 s (80 atoms, 8 k-points) to 57 s (159 atoms, 12 k-points, spin-polarised) on 16 vCPUs, summing to 4.8 min.", "Together these used 8.6 vCPU-hours.", "Its runs, timed or not, include those on the perfect crystal, but not any shared ones behind its element's energy."]}}